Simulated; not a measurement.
{"formula": "Mg30CoNbO32", "space_group": "P4/mmm", "property": "magnetic ground state among collinear orders", "method": {"name": "r²SCAN+U (U = 2.3 eV on Co)", "program": "dft", "known_error": "On oxides and halides with a U in our tests, it told rightly whether a magnet has a net moment or is an antiferromagnet in 158 of 184, missed measured ordered moments by 0.3 μB on average, and gave an order to 10 of 11 that really have none. Its competing phases and elements may have used any of our builds. Put on one zero, their energies agreed within 0.13 meV per atom in nine of ten, but about one magnetic run in fifty ended in another state."}, "notes": ["The moments are spins alone, and a site's is that within a sphere whose radius is about 0.4 of its atom's shortest bond. That holds only a third to three quarters of a 4d or 5d ion's spin.", "A label such as O2 counts that element's sites, in the structure's order."], "caution": "Some of these results are doubtful; see the notes after them.", "values": {"magnetic_order": "ferrimagnetic", "kind_of_order_is_decided_in_this_method": true, "net_moment_μB_per_formula_unit": 0.0, "site_moments_μB": {"Co": 1.85, "Nb": -0.96, "O2": -0.05}, "list_of_orders": [{"order": "spins opposed in all of the Co–Nb pairs at 5.97 Å and all of the Co–Co pairs at 8.47 Å", "energy_meV_per_magnetic_atom": -1.0}, {"order": "the ground state's order (spins opposed in all of the Co–Nb pairs at 5.97 Å and none of the Co–Co pairs at 8.47 Å)", "energy_meV_per_magnetic_atom": -1.0}, {"order": "spins opposed in half of the Co–Nb pairs at 5.97 Å and none of the Co–Co pairs at 8.47 Å", "energy_meV_per_magnetic_atom": -0.5}, {"order": "parallel spins", "energy_meV_per_magnetic_atom": 0}]}, "structure": {"cell": {"a": 8.445, "c": 8.468}, "sites": [["Mg", "1a", 0, 0, 0], ["Mg", "1c", 0.5, 0.5, 0], ["Mg", "2e", 0, 0.5, 0.5], ["Mg", "2f", 0, 0.5, 0], ["Mg", "4j", 0.2485, 0.2485, 0], ["Mg", "4k", 0.2413, 0.2413, 0.5], ["Mg", "8s", 0.2469, 0, 0.2514], ["Mg", "8t", 0.2463, 0.5, 0.246], ["Co", "1b", 0, 0, 0.5], ["Nb", "1d", 0.5, 0.5, 0.5], ["O", "2g", 0, 0, 0.2381], ["O", "2h", 0.5, 0.5, 0.2408], ["O", "4i", 0, 0.5, 0.2485], ["O", "4l", 0.2518, 0, 0], ["O", "4m", 0.2629, 0, 0.5], ["O", "4n", 0.2497, 0.5, 0], ["O", "4o", 0.2496, 0.5, 0.5], ["O", "8r", 0.2505, 0.2505, 0.2511]], "relaxed_in": "r²SCAN+U (U = 2.3 eV on Co)", "starting_structure": "a calculated one from the Materials Project"}, "ground_state": {"method": "r²SCAN+U", "program": "dft", "energy_above_hull_meV_per_atom": 69}, "notes_on_the_results": {"notes": ["By their coarse meshes of k-points, the list's energies can be several meV off.", "The lowest calculated mixture of competing phases rests on the fitted energy of Co, with which that metal's compounds are usually off by 0.1 eV for each of its atoms, and seldom by over 0.3. Alloys and other metal-rich compounds of Co are left out in r²SCAN+U, and one of them might lower the mixture.", "Spins are opposed in all of the Co–Nb pairs at 5.97 Å and in none of the Co–Co pairs at 8.44 Å.", "This is the lowest state found from seven collinear starts. The list's distances and energies, per Co or Nb atom, are from rougher runs with fewer k-points, on the structure relaxed from parallel spins. With the full k-points, and relaxed only where that promised a gain, this state lies 1.0 meV per Co or Nb atom below parallel spins. Relaxing this order promised next to no gain, so its structure is the one to which the parallel start relaxed. The list leaves out further states, from −0.5 up.", "The crystal has moments on Nb, which has no U, and in our tests on such compounds the gap in r²SCAN+U was typically a third of HSE06's."]}}